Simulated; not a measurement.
{"title": "A matched pair for the selective deposition of HfO₂: Hf(NEtMe)₄, with no inhibitor, on NH-covered TiN and on SiO₂", "precursor": "Hf(NEtMe)₄ [tetrakis(ethylmethylamido)hafnium]", "series": ["Selective deposition: Hf(NEtMe)₄ [tetrakis(ethylmethylamido)hafnium], with no inhibitor, on two surfaces. The first is each member in turn, and the second is amorphous SiO₂ with 4.1 OH per nm²", "Selective deposition: each precursor, with no inhibitor, on two surfaces. The first is TiN(111), with a full layer of NH in the places of the next N, and the second is amorphous SiO₂ with 4.1 OH per nm²"], "method": "Plane-wave PAW DFT, on periodic slabs. Learned potentials quenched any glass and proposed the poses and paths, and r²SCAN+rVV10 refined the lowest, so it gives the structures, bond lengths and charges. The other functionals' energies are single points on those structures, with hybrids only where the slab has a gap. A lower pose or path may exist, and only a few sorts of first reaction were searched.", "known_errors": "Such calculations failed our test of whether they predict a measured selectivity. A kinetic rule, which we fixed beforehand, turned their energies into a call of growth on one surface, on the other, or with no selectivity. It was right for 22 of 50 published cases (44%), where always saying “no selectivity” is right for 25. Of the 25 selective cases it got 6 and had 3 backwards, and it called 9 of the other 25 selective. Where all the functionals agreed it was right for 19 of 38. On 24 further cases it got 11, as does that same guess. This tests the slabs, the energies and that rule together, and says nothing of any one energy's accuracy. The simpler comparisons of rates that are given here weren't tested themselves, and neither they nor the methods' agreement should be read as a forecast of whether or where a film grows. Each surface is one small, ideal patch, which is taken to stay as it is. A rate is that of the most reactive site that was found, however scarce, so a face with few such sites can seem as reactive as one with many. Steps, grain boundaries, dirt, later reactions, the precursor's decomposition in the gas and the growth of nuclei are left out, so a ratio of first steps' rates isn't a film's selectivity. This method's transition states missed our check against measurements: r²SCAN+rVV10 put 18 of 19, mostly of small molecules on silicon and metals, lower against the gas than experiments do, and was off by 0.38 eV on average (76% of their mean size, or 3.7 decades in a rate at 250 °C), and rev-vdW-DF2 by 0.30 eV (59%). A second check judged r²SCAN+rVV10's mean errors by pass marks that we fixed beforehand. Its measurements are mostly of small molecules, and its desorptions mostly of weakly bound ones, near 200 K. The 55 free-energy barriers to desorption from metals were 22% off, mostly too high, which passes, but is no better than guessing one value for all (rev-vdW-DF2 was 30% off, mostly too low, and misses). Without Au and Ag r²SCAN+rVV10's error is 32%, which would miss. The 31 on bare oxides and graphite were 18% off, which passes (rev-vdW-DF2 was 29% off, and misses). The 20 prefactors of desorption were 1.5 decades off, mostly too high, which only just passes, but is no better than guessing one value for all. The 16 free-energy barriers to a first reaction on metals were 26% off, mostly too low, which misses (rev-vdW-DF2 was 26% off, mostly too low, and misses). The 14 free-energy barriers to a layer's decomposition on metals were 51% off, mostly too high, which misses, and is no better than guessing one value for all (rev-vdW-DF2 was 50% off, and misses). The worst was four times too high, in a perfect layer that left its fragments no free site, and 3 more layers gave no value. The 10 chances that a precursor reacts at a collision were 4.2 decades off, too high in 8, which misses, and is no better than guessing one value for all (rev-vdW-DF2 was 4.0 decades off, too high in 8, and misses). About half of those references are our estimates from the dose that saturates a face, whereas the calculation is for its best site. The 12 chances that H₂ or CH₄ reacts at a collision with a metal were 1.6 decades off, too high in 12, which passes (rev-vdW-DF2 was 1.0 decades off, too high in 10, and passes). The 43 full layers' densities were 27% off, which misses. On metals the outcome was right for 42 of 43 molecules that react on heating, and 18 of 27 that leave whole, which misses. Another 5 of its slowest cases hadn't ended. No rate was checked for a precursor of Mo, Ru or Hf, on a native oxide, or for any precursor on a layer. The SiO₂ slab isn't in its lowest form. The values here count from the slab as it was prepared, unless they say otherwise.", "definitions": "Energies are electronic ones, in eV, with no zero-point term. A binding energy, a top and a reaction energy count from the surface and the molecule apart, and are negative where they lie lower. A reaction's top is its highest saddle, or what stands in for one, and its products may lie higher still. Its barrier is that top above the whole molecule's bound state, as it's given. No barrier was searched between that state and the gas or a path's start, so the desorption barrier is taken as the binding's size. A reaction's values are those of the site where its path was followed, and its product may lie lower at another. A table of the fastest reaction's rates takes each method's own fastest at each temperature. A star marks what is bound to the surface, and ·H a molecule or ligand that has taken up a hydrogen.", "rates": {"about": "Rates are by transition-state theory, from each named method's energies on r²SCAN+rVV10's structures, with a value for each temperature. The spread is the range of the methods' logarithms. rev-vdW-DF2 and optB88-vdW are close kin, so their agreement shows little. Gases are ideal, with their translation, rigid rotation, symmetry number and spin. Calculated vibrations are r²SCAN+rVV10's harmonic ones, of the whole molecule and of the surface's light atoms that it engages. A small imaginary one counts as real, and any under 50 cm⁻¹ is raised to that. Estimated vibrations come from a rule of ours, which turns a gas's rigid motions into soft vibrations and is fitted to calculated ones, so their prefactors are only typical ones. On 919 calculated states, most of them outside that fit, it misses the free energy's thermal part by 12% on average (about 13-fold in a rate at 280 °C), and by far more with bulky ligands, so it's shifted to match a like calculated state where there is one. Every site is taken to cover 0.2 nm², to match the calculated one, to ignore its neighbours and to trap each molecule that strikes it while it's empty. Desorption follows from that by detailed balance. “At once” marks a constant over kT/h, about 10¹³ s⁻¹, where this theory fails and no spread is given. A reaction's rate is how fast an unreacted site is converted for good, if that were its only reaction. A product can fall back until its by-product leaves, or until a further step uses it up, which is assumed to take a second. Only the time that a site spends unreacted is counted, so a rate can exceed that step's. A reaction with no barrier, whose product lies below the bound molecule, is taken straight from the gas, with no wait as that molecule, so its rate is an upper limit. The rate includes the wait for a molecule, so it can't exceed the collisions, and methods that all reach that limit may still differ on the barrier. Tunnelling, other conformers and a weakly bound molecule's free gliding are left out, so the spread isn't the whole error. These are single steps on an ideal face, and not rates of growth.", "celsius": [150, 250, 350], "pressures_Pa": {"precursor": 10}}, "surfaces": {"NH-covered TiN": {"is": "TiN(111), with a full layer of NH in the places of the next N", "note": "The full, ordered layer is an idealised ending.", "work_function_eV": {"r²SCAN+rVV10": 2.49}}, "SiO₂": {"is": "amorphous SiO₂ with 4.1 OH per nm²", "note": "This is one patch of 1.5 nm² of one glass, whose sites differ from each other and from other patches'. It has strained small rings, and hollows about 5 Å deep.", "slab's_band_edges_from_the_vacuum_eV": {"r²SCAN+rVV10": {"highest_filled": -8.15, "lowest_empty": -1.93}, "HSE06-D3(BJ)": {"highest_filled": -9.09, "lowest_empty": -1.75}}}}, "precursor_on_the_clean_surfaces": {"NH-covered TiN": {"cell": "1.47 nm², 190 atoms before the gas, 3×3 k-points and 540 eV", "whole_molecule": {"held_by": "no bond or hydrogen bond, going by distances", "shortest_distances_Å": {"its H to the face's H": 2.02}, "bader_charge_of_the_bound_molecule_e": 0.0, "binding_energy_eV": {"r²SCAN+rVV10": -1.02, "rev-vdW-DF2": -0.84, "optB88-vdW": -1.18, "spread": "0.34 eV (33%)"}, "vibrations": "calculated", "desorption": {"log10_rate_constant_per_second": {"r²SCAN+rVV10": [8.9, 11.0, 12.4], "rev-vdW-DF2": [11.1, 12.8, "at once"], "optB88-vdW": [7.0, 9.5, 11.1], "spread": [4.1, 3.3, null]}}}, "fastest_reaction_by_r²SCAN+rVV10_at_250_C": {"equation": "N–H* + Hf(NEtMe)₄ → N–Hf(NEtMe)₃* + HNEtMe", "doubts": ["Some of these results are doubtful; see the notes after them."], "sort": "exchange of its NEtMe with the face's N–H", "lengths_at_its_top_Å": {"N–H, parting": 2.36, "H–N, forming": 1.03, "Hf–N, forming": 2.84}, "barrier_eV": {"r²SCAN+rVV10": 1.07, "rev-vdW-DF2": 1.13, "optB88-vdW": 1.11, "spread": "0.06 eV (6%)"}, "top_eV": {"r²SCAN+rVV10": 0.05, "rev-vdW-DF2": 0.29, "optB88-vdW": -0.07, "spread": "0.36 eV"}, "reaction_energy_with_the_by_product_in_the_gas_eV": {"r²SCAN+rVV10": -1.56, "rev-vdW-DF2": -1.3, "optB88-vdW": -1.51, "spread": "0.26 eV (17%)"}, "vibrations": "calculated and estimated", "notes_on_the_results": {"doubts": ["A constrained structure stands in for its transition state, so its rate is rough."]}}}, "SiO₂": {"cell": "1.45 nm², 101 atoms before the gas, 1×1 k-points and 540 eV", "whole_molecule": {"held_by": "1 bond between its N and the face's Si, 1 bond between its Hf and the face's O and 1 hydrogen bond between its N and the face's H", "shortest_distances_Å": {"its N to the face's Si": 1.88, "its Hf to the face's O": 2.26, "its N to the face's H": 1.71}, "its_most_stretched_bond": "Hf–N, by 10%", "bader_charge_of_the_bound_molecule_e": 0.15, "binding_energy_eV": {"r²SCAN+rVV10": -1.71, "rev-vdW-DF2": -1.52, "optB88-vdW": -1.96, "HSE06-D3(BJ)": -1.72, "ωB97M-V": -1.78, "spread": "0.44 eV (26%)"}, "vibrations": "calculated", "desorption": {"log10_rate_constant_per_second": {"r²SCAN+rVV10": [4.2, 7.7, 10.1], "rev-vdW-DF2": [6.4, 9.5, 11.6], "optB88-vdW": [1.2, 5.3, 8.1], "HSE06-D3(BJ)": [4.0, 7.6, 10.0], "ωB97M-V": [3.2, 7.0, 9.5], "spread": [5.2, 4.2, 3.5]}}}, "fastest_reaction_by_r²SCAN+rVV10_at_250_C": {"equation": "O–H* + Hf(NEtMe)₄ → O–Hf(NEtMe)₃* + HNEtMe, with further changes of bonds", "doubts": ["Some of these results are doubtful; see the notes after them."], "sort": "exchange of its NEtMe with the face's O–H", "reaction_energy_with_the_by_product_in_the_gas_eV": {"r²SCAN+rVV10": -2.05, "rev-vdW-DF2": -2.0, "optB88-vdW": -2.23, "HSE06-D3(BJ)": -2.17, "ωB97M-V": -2.01, "spread": "0.23 eV (11%)"}, "desorption_barrier_of_the_by_product_eV": {"r²SCAN+rVV10": 1.4, "rev-vdW-DF2": 1.27, "optB88-vdW": 1.49, "HSE06-D3(BJ)": 1.35, "ωB97M-V": 1.51, "spread": "0.24 eV (17%)"}, "vibrations": "calculated", "notes_on_the_results": {"doubts": ["No barrier was found on the path to its product, so its rate is an upper limit.", "Bonds other than its own changed too, and the energies include that."]}}}}, "comparison": {"about": "These are calculated steps on ideal slabs, and no forecast of whether or where a film grows, even where the methods agree. A rule that we built on such steps called 22 of 50 published cases of selective deposition rightly (44%), where always saying “no selectivity” gets 25. What follows comes from the same states as the rates above. The precursor's uptake is how often an empty site gains it for at least a second. Where the bound molecule stays that long, every collision is assumed to count, less any that a calculated saddle before that state turns back. Otherwise it's the collisions times the chance of its likeliest reaction that leaves its central atom there. It has a range where a product can fall back or carry that atom off, or where the whole molecule, if it ignored its neighbours, would fill most sites but leaves within a second, as the further step that uses that state up takes a second or no time. Where r²SCAN+rVV10 has a by-product leave within that second, its calculated exit is the further step, and gives no range.", "log10_of_the_precursor's_uptake_on_NH-covered TiN_over_that_on_SiO₂": {"r²SCAN+rVV10": [-13.5, -13.1, -12.7], "rev-vdW-DF2": [-16.4, -15.4, -14.7], "optB88-vdW": [-12.0, -11.9, -11.7], "spread": [4.4, 3.5, 3.0]}, "at_250_C": "By r²SCAN+rVV10, on NH-covered TiN the precursor is taken up by reacting (N–H* + Hf(NEtMe)₄ → N–Hf(NEtMe)₃* + HNEtMe), at very roughly 10^-9 s⁻¹. On NH-covered TiN the top is no saddle, so the rate is rough. On SiO₂ the precursor is taken up by reacting (O–H* + Hf(NEtMe)₄ → O–Hf(NEtMe)₃* + HNEtMe, with further changes of bonds), at about 10^4 s⁻¹. On SiO₂ DFT didn't search for a barrier on the way to that path's start, so the rate may be too high. Its calculated uptake is at least tenfold faster on SiO₂ by all 3 methods."}, "run_times": {"about": "Measured hours of all the calculations that this pair draws on, most of which other records share. A card is a GPU.", "programs": ["dft", "dft", "PET-MAD-S 1.6.0", "dft-python", "simple-dftd3 1.7"], "r²SCAN+rVV10": {"core_hours": 1349.7}, "rev-vdW-DF2": {"core_hours": 34.94}, "optB88-vdW": {"core_hours": 23.6}, "HSE06-D3(BJ)": {"core_hours": 1.03, "card_hours": 0.02}, "ωB97M-V": {"core_hours": 5.09, "card_hours": 0.04}, "searches, and other runs": {"core_hours": 222.11, "card_hours": 0.05}}}